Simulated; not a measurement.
{"formula": "Zr6FeTe2", "space_group": "P-62m", "property": "orbital make-up of the electronic states", "method": {"name": "r²SCAN, with Löwdin's projections of the states", "program": "our DFT code", "known_error": "In our tests on 61 crystals, our DFT code and VASP agreed within 0.05 eV on a centre and 1 point on a share nine times in ten, but another choice of orbitals often changes a share by 10 to 60% of itself, and typically moves a centre by 0.1 eV, or by 0.3 for an early metal's d and 0.7 for a metal's p."}, "notes": ["Our DFT code projects the states on free atoms' orbitals, made orthogonal by Löwdin's method, and our own script averages over energy, so counts and shares are approximate.", "A shell's centre is the mean energy of the middle 80% of its filled states, over all its element's atoms, and its marks are the means around their 10% and 90% points. Its count includes its share of the bonds, so a formally empty shell has one too.", "Energies are from the Fermi level, and states are counted down to −12 eV, or −17 for Zr 4d, Te 5s and Te 5p. A shell may have gaps between its marks, so its centre is a mean and needn't be a level. Weight in a distant band can pull a mark far out, and the centre too.", "Densities of states are of both spins, and are converged to about 5%, except beside narrow peaks and in dips. Those at the Fermi level are averaged over about 0.1 eV, so beside a steep edge they take in its tail.", "The rest of the states lies in shells that aren't named, such as most elements' outer s, or in no orbital, as between the atoms. Most metals' empty p shells aren't projected on, so their neighbours' counts and shares take in part of that weight.", "These states are calculated without spin–orbit coupling, which would split Te 5p.", "The remaining notes are on the crystal's structure and ground state.", "r²SCAN can give a metal moments that are too large, or that the real one lacks, and can choose the wrong order."], "caution": "The crystal's structure or ground state is in some doubt; see the notes after the results.", "values": {"filled_shells": {"Zr 4d": {"electrons_per_atom": 3.2, "centre_eV": -1.83, "lower_mark_eV": -5.0, "upper_mark_eV": -0.4}, "Fe 3d": {"electrons_per_atom": 6.8, "centre_eV": -2.16, "lower_mark_eV": -3.0, "upper_mark_eV": -0.7}, "Te 5s": {"electrons_per_atom": 1.6, "centre_eV": -13.19, "lower_mark_eV": -13.6, "upper_mark_eV": -11.5}, "Te 5p": {"electrons_per_atom": 4.2, "centre_eV": -5.14, "lower_mark_eV": -6.3, "upper_mark_eV": -2.9}}, "states_at_the_fermi_level_per_eV_per_atom": 0.59, "mean_states_per_eV_per_atom_in_ranges_from_the_fermi_level": {"−1.5 to 0 eV": 0.96, "−0.3 to 0 eV": 0.77, "0 to 0.3 eV": 0.66, "0 to 1.5 eV": 0.83}, "shares_at_the_fermi_level_percent": {"Zr 4d": 80, "Fe 3d": 11, "Te 5p": 2, "the rest": 7}, "states_at_the_fermi_level_per_eV_per_atom_of_its_element": {"Zr 4d": 0.71, "Fe 3d": 0.58, "Te 5s": 0.009, "Te 5p": 0.046}}, "structure": {"cell": {"a": 7.765, "c": 3.68}, "sites": [["Zr", "3f", 0.408, 0, 0], ["Zr", "3g", 0.7604, 0, 0.5], ["Fe", "1a", 0, 0, 0], ["Te", "2d", "1/3", "2/3", 0.5]], "relaxed_in": "r²SCAN", "starting_structure": "a measured one from the Crystallography Open Database"}, "ground_state": {"method": "r²SCAN", "program": "our DFT code", "energy_above_hull_meV_per_atom": 0, "magnetic_order": "antiferromagnetic"}, "notes_on_the_results": {"notes": ["Within 1.5 eV of the Fermi level the density of states, per eV and atom and averaged over about 0.1 eV, is highest (1.29) at −1.40 eV. It stays above half of that from −2.28 to −0.08 eV. Within 1.5 eV of the Fermi level it is lowest (0.56) at +0.05 eV.", "The remaining notes are on the crystal's structure and ground state.", "A non-collinear magnetic order, of which none was calculated, is likely to be lower.", "In its magnetic order, a distortion shifts atoms by up to 0.06 Å, which is averaged out in the structure that is given."]}, "run_times": {"this_property": ["Our DFT code, r²SCAN single point with density of states (18 atoms, 150 k-points, 810-point k-mesh for the density of states, spin-polarised): 12 min on 16 vCPUs (AMD EPYC)."]}}